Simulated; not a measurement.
{"formula": "Sc4AuC2As", "space_group": "P-6m2", "property": "Mössbauer parameters", "of": {"nucleus": "197Au"}, "method": {"name": "r²SCAN", "program": "dft", "known_error": "Those of linear gold(I) were 11 to 38% too small, and those of square-planar gold(III) up to 1.9 mm/s off, most of all where the measured one is near zero. These runs use the DFT code's usual PAW data, as the ground state did."}, "notes": ["The hyperfine field rests on the calculated magnetic order, leaves out its orbital and dipolar parts, which can be as large, and isn't given as a value. It has hardly been tested at this nucleus, and may be several times off.", "Spin–orbit coupling is left out, which can move the gradients at and beside Au. In our tests it moved some heavy elements' by next to nothing, and Bi's in Bi₂Se₃ by over half.", "The gradients are those of the magnetic state, whose order, uneven filling of the orbitals or slight distortion can give a site a gradient or an asymmetry that the structure's symmetry forbids.", "The line was fitted to shifts from −1.47 to +2.45 mm/s, so one outside that range may be further off."], "caution": "The crystal's structure or ground state is in some doubt; see the notes after the results.", "values": {"sites": {"Au": {"isomer_shift_mm_per_s": null, "quadrupole_splitting_mm_per_s": 2.06, "Vzz_1e21_V_per_m2": 19.4, "asymmetry": 0, "Vzz_axis": "along c", "contact_hyperfine_field_T": null}}}, "structure": {"cell": {"a": 3.432, "c": 12.994}, "sites": [["Sc", "2g", 0, 0, 0.352], ["Sc", "2h", "1/3", "2/3", 0.1653], ["Au", "1a", 0, 0, 0], ["C", "2i", "2/3", "1/3", 0.252], ["As", "1d", "1/3", "2/3", 0.5]], "relaxed_in": "r²SCAN", "starting_structure": "a calculated one from the Open Quantum Materials Database"}, "ground_state": {"method": "r²SCAN", "program": "dft", "energy_above_hull_meV_per_atom": 83, "magnetic_order": "ferromagnetic", "kind_of_order_is_decided_in_this_method": false}, "notes_on_the_results": {"notes": ["The parameters are for atoms at rest. Velocities are for the γ ray of 77.3 keV. The splitting has the sign of eQVzz, for the ground level's tabulated quadrupole moment Q of +547 mb (Stone, IAEA, INDC(NDS)-0833, 2021).", "At Au the isomer shift comes out as +7.74 mm/s.", "At Au the calculation gives a contact hyperfine field of −10.4 T, counted as positive along the crystal's net spin moment.", "By Löwdin's projections in the DFT code, Au's d orbitals hold 9.71 electrons, and dxy + dx²−y² − (dxz + dyz)/2 − dz² is +0.04, with z along the axis of Vzz. These counts move charge from anions to cations, so they compare only between sites with like neighbours, and to about 0.03 electron. A positive imbalance makes Vzz more positive, but uneven p orbitals, which aren't counted, often outweigh it.", "The isomer shift is against a source in Pt, from the density at the nucleus by a straight line that is fitted to the measured shifts of 12 sites. It misses those by nearly a fifth of their range, so the shift isn't given as a value.", "The remaining notes are on the crystal's structure and ground state.", "DFT often gives a metal weak moments that the real one lacks, so this one's may not be real."]}, "run_times": {"this_property": ["r²SCAN single point with electric field gradients (8 atoms, 4,032 k-points, spin-polarised): 2.6 min on 4 vCPUs (Intel Xeon).", "r²SCAN single point with electric field gradients on a coarser k-mesh as a check (8 atoms, 1,805 k-points, spin-polarised): 3.0 min on 4 vCPUs (Intel Xeon).", "r²SCAN single point (8 atoms, 784 k-points, spin-polarised): 78 s on 4 vCPUs (AMD EPYC).", "Together these used 27 vCPU-minutes."]}}